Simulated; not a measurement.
{"formula": "PuTeBr", "space_group": "Cmcm", "property": "refractive index and optical absorption", "method": {"name": "r²SCAN+rVV10 by independent particles, moved to HSE06's gap, without excitons, local fields, phonons or spin–orbit coupling", "program": "dft", "known_error": "We have no test on magnets, and in our tests on 54 other crystals with direct gaps over 1.2 eV, it missed the refractive index measured below the gap by 3% on average."}, "notes": ["Spin–orbit coupling, which is left out, splits a partly filled f shell, and may change the gap and this spectrum markedly.", "The onsets share the error of HSE06's gap. We have no test on such magnets, and in our tests on four magnetic dioxides of actinides HSE06 missed the measured gap by 0.3 eV on average.", "The remaining notes are on the crystal's structure and ground state.", "A partly filled 5f shell has several states in r²SCAN, and a calculation can end in one that is up to 0.1 eV per atom above the lowest, with another gap and another ranking of the magnetic orders.", "r²SCAN puts the filled 5f levels of plutonium too high and the empty ones too low, so the real gap may be much wider than r²SCAN's.", "r²SCAN+rVV10 can choose the wrong magnetic order, or give one to a crystal that really has none."], "caution": "Some of these results are doubtful; see the notes after them.", "structure": {"cell": {"a": 4.366, "b": 16.002, "c": 6.291}, "sites": [["Pu", "4c", 0, 0.1738, 0.25], ["Te", "4c", 0, 0.8156, 0.25], ["Br", "4c", 0, 0.5576, 0.25]], "relaxed_in": "r²SCAN+rVV10", "starting_structure": "a calculated one from the Alexandria database"}, "values": {"refractive_index_at_long_wavelengths": 2.34, "electronic_permittivity": 5.47, "refractive_index_at_589_nm": 2.54, "refractive_index_at_589_nm_by_polarisation": {"along a": 2.62, "along b": 2.28, "along c": 2.7}, "birefringence_at_long_wavelengths": 0.285, "birefringence_at_589_nm": 0.419, "abbe_number": null, "onset_of_direct_absorption_at_1_per_μm_eV": 2.36, "onset_above_band_gap_eV": 0.4, "onset_of_direct_absorption_at_10_per_μm_eV": 2.73, "direct_absorption_at_589_nm_per_μm": 0, "efficiency_of_an_ideal_solar_cell_0.5_μm_thick_by_direct_absorption_percent": 11.7}, "ground_state": {"method": "r²SCAN+rVV10", "program": "dft", "energy_above_hull_meV_per_atom": 70, "magnetic_order": "antiferromagnetic"}, "notes_on_the_results": {"notes": ["Every transition is moved up by 1.55 eV, which makes the least direct gap 2.31 eV, as in HSE06. The band gap in HSE06 is 1.96 eV, and without phonons nothing is absorbed between the two.", "The transition across r²SCAN+rVV10's least direct gap is forbidden or nearly so: its Kane energy 2|p|²/m is under 0.01 eV. No transition at that point up to 3.0 eV higher has a mean Kane energy of 1 eV.", "Some polarisation reaches 1 per μm at 2.33 eV, and at 2.68 eV all of them do, a spread of 0.36 eV. By axis, it is first reached at 2.63 eV along a, 2.68 eV along b and 2.33 eV along c.", "Up to 9 eV, the mean ε₂, smoothed by 0.1 eV, has peaks of 2.7 at 2.8 eV, 5.4 at 4.0 eV, 5.8 at 5.0 eV and 7.5 at 8.5 eV.", "The mean index rises by 0.2683 from 656 to 486 nm, for an Abbe number of 5.8, which doesn't count, since the crystal absorbs at or near those wavelengths.", "Sunlight (AM1.5G) offers 15.4 mA/cm² above the band gap of 1.96 eV, of which a film 500 nm thick on a mirror, with no reflection at its front, absorbs 7.7 by direct transitions. With only the radiative loss of a perfect absorber with that gap, a film's efficiency would be 11.7%. With so indirect a gap a real film also absorbs with a phonon's help, as silicon does, and could be far more efficient. That is as uncertain as the absorption near the edge.", "The shift exceeds the gap that it corrects, so the strength of the absorption near the edge is uncertain. Where that absorption is strong, the index is uncertain too, even at long wavelengths. In a magnet one shift for all transitions is crude, and those within an ion's own shell, which colour many such crystals, are missing. Local fields would lower the index and the absorption most for light polarised perpendicular to its layers. In our tests on four layered semiconductors, that index less the one within the layers was 0.2 to 0.6 too high, so a large birefringence may be half the real one, and a small one many times too small or of the wrong sign. With Pu, spin–orbit coupling could lower the edge by anything from almost nothing to about 1.2 eV, and no value from this spectrum is corrected for that. If p, d or f levels of Pu and Te form a band edge, spin–orbit coupling mixes them, which can brighten a weak or forbidden transition, though not one that parity forbids, and can shrink the spread between polarisations. r²SCAN+rVV10 misplaces the f levels of Pu, so the transitions from or to them are unreliable.", "The remaining notes are on the crystal's structure and ground state.", "The ground state's moments on plutonium are the spins alone, without the orbital moments that spin–orbit coupling brings. The real moments on plutonium, and their order, may be quite different, or they may vanish."]}, "run_times": {"this_property": ["HSE06 single point with band energies, 2 runs (12 atoms, 18 k-points, bands at 8 k-points, spin-polarised): 7.5 to 12 min each on 16 vCPUs (Intel Xeon).", "PBEsol+U single point, 2 runs (12 atoms, 8 k-points, spin-polarised): 14 to 57 s each on 4 vCPUs (Intel Xeon).", "PBEsol+U search for the lowest filling of the orbitals (12 atoms, 8 k-points, spin-polarised, light settings): 99 s on 4 vCPUs (Intel Xeon).", "r²SCAN+rVV10 single point with independent-particle optics, 2 runs (12 atoms, 100 k-points, spin-polarised): 1.9 min (1 k-point for the optics, 69 empty bands) and 14 min (123 empty bands, k·p interpolation between the k-points) on 16 vCPUs (Intel Xeon).", "Together these used 9.6 vCPU-hours."]}}